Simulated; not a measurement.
{"formula": "Y2WO6", "space_group": "P4_2/mnm", "property": "refractive index and optical absorption", "method": {"name": "r²SCAN by independent particles, moved to HSE06's gap, without excitons, local fields, phonons or spin–orbit coupling", "program": "dft", "known_error": "In our tests on 54 crystals with direct gaps over 1.2 eV, it missed the refractive index measured below the gap by 3% on average, while Abbe numbers were about a quarter too high, and absorption near the edge was often only half the measured."}, "notes": ["If p, d or f levels of W form a band edge, spin–orbit coupling mixes them, which can brighten a weak or forbidden transition, though not one that parity forbids.", "The onsets share the error of HSE06's gap. In our tests on 35 oxides of early transition metals to which it gave over 4 eV, HSE06's gap was always wider than the measured one, mostly an edge of absorption, by 1.0 eV on average.", "The remaining notes are on the crystal's structure and ground state.", "In a wide-gap oxide of Ti, V, Nb, Ta, Mo or W, the gap in r²SCAN is typically 0 to 15% below the measured edge of absorption, by our tests."], "caution": "Some of these results are doubtful; see the notes after them.", "values": {"refractive_index_at_long_wavelengths": 2.09, "electronic_permittivity": 4.35, "refractive_index_at_589_nm": 2.15, "refractive_index_at_589_nm_by_polarisation": {"across c": 2.13, "along c": 2.19}, "birefringence_at_long_wavelengths": 0.06, "birefringence_at_589_nm": 0.059, "abbe_number": 25, "onset_of_direct_absorption_at_1_per_μm_eV": 4.55, "onset_above_band_gap_eV": 0.44, "onset_of_direct_absorption_at_10_per_μm_eV": 4.87, "direct_absorption_at_589_nm_per_μm": 0, "efficiency_of_an_ideal_solar_cell_0.5_μm_thick_by_direct_absorption_percent": 0.0}, "structure": {"cell": {"a": 4.957, "c": 9.911}, "sites": [["Y", "4e", 0, 0, 0.3325], ["W", "2a", 0, 0, 0], ["O", "4f", 0.2748, 0.2748, 0], ["O", "8j", 0.3161, 0.3161, 0.3554]], "relaxed_in": "r²SCAN", "starting_structure": "a calculated one from the Alexandria database"}, "ground_state": {"method": "r²SCAN", "program": "dft", "energy_above_hull_meV_per_atom": 95, "magnetic_order": "none"}, "notes_on_the_results": {"notes": ["Every transition is moved up by 1.02 eV, which makes the least direct gap 4.11 eV, as in HSE06. That is also its band gap.", "The transition across r²SCAN's least direct gap, at Γ, is forbidden or nearly so: its Kane energy 2|p|²/m is under 0.01 eV. The first transition at that point whose mean Kane energy is 1 eV or more lies 1.14 eV higher.", "Direct absorption that is under 1 per μm, but can still matter in a thick piece, begins at the least direct gap of 4.11 eV.", "The polarisations' onsets lie close together: their spread, from where one reaches 1 per μm to where all do, is 0.02 eV.", "Up to 11 eV, the mean ε₂, smoothed, has peaks of 9.6 at 5.8 eV, 2.7 at 7.6 eV and 3.9 at 9.9 eV.", "Spin–orbit coupling, which is left out, narrows the least direct gap by 0.06 eV, and may move the onsets by as much.", "The remaining notes are on the crystal's structure and ground state.", "The crystal lies 95 meV per atom above another structure of this formula, one from the Materials Project in space group P2/c."]}, "run_times": {"this_property": ["HSE06 single point (18 atoms, 32 k-points): 15 s on 16 vCPUs (AMD EPYC).", "r²SCAN single point with independent-particle optics, 2 runs (18 atoms, 64 k-points): 15 s (1 k-point for the optics, 59 empty bands) and 3.6 min (84 empty bands) on 4 vCPUs (AMD EPYC).", "Together these used 19 vCPU-minutes."]}}